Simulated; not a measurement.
{"formula": "Ag3CuS2", "space_group": "I4_1/amd", "property": "each d shell's own U and V, and the gap and moments with them", "method": {"name": "linear response for U and V in r²SCAN, starting from the crystal as relaxed in r²SCAN", "program": "dft", "settings": {"element": "Ag"}, "run_in": "r²SCAN+U+V", "as_run": ["Linear response in the DFT code, in r²SCAN, gives this crystal no U. Ag and Cu have full d shells, with every orbital at least 92% filled, and a full shell barely responds to a shift of its levels, so that a U from it would mean nothing."], "in_general": "U, the repulsion within a d shell, and V, that with the ligands' p shells, come from their occupations' response to shifted levels, self-consistently in r²SCAN, on the ground state's structure and magnetic order. A U belongs to its functional and orbitals, here the 2+ ions'. Gaps missed measured ones by 0.4 eV on average in chlorides, bromides and chalcogenides, and 1 in oxides. MnF₂'s is over 3 eV too narrow. The DFT code calculates the states, their responses and each U and V. Our own scripts take means, gaps and orbitals' shares from its outputs, and the middle of any V that it gives only as a range."}, "structure": {"origin_choice": 2, "cell": {"a": 8.537, "c": 12.064}, "sites": [["Ag", "8c", 0, 0, 0], ["Ag", "16g", 0.3153, 0.5653, 0.875], ["Cu", "8e", 0, 0.25, 0.2245], ["S", "16h", 0, -0.0023, 0.2131]], "relaxed_in": "r²SCAN", "starting_structure": "a measured one from the Crystallography Open Database"}, "values": {"mean_U_by_linear_response_in_r²SCAN_in_eV": null, "mean_V_to_the_ligands_by_linear_response_in_r²SCAN_in_eV": null, "band_gap_by_r²SCAN+U+V_in_eV": null, "band_gap_by_r²SCAN+U_with_its_own_U_and_no_V_in_eV": null, "largest_moment_of_an_atom_by_r²SCAN+U+V_in_μB": null}, "notes_on_the_results": {"notes": ["Linear response in the DFT code, in r²SCAN, gives this crystal no U. Ag and Cu have full d shells, with every orbital at least 92% filled, and a full shell barely responds to a shift of its levels, so that a U from it would mean nothing."]}, "run_times": {"this_calculation": ["r²SCAN+U+V ground state (24 atoms, 2×2×2 k-mesh): 4 s on 32 vCPUs (AMD EPYC)."]}}